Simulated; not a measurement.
{"formula": "CaO3", "space_group": "Aea2", "property": "band gap under pressure", "method": {"name": "r²SCAN, from cells of slightly less and more volume with the shape and atoms relaxed, at 0 K", "program": "dft", "known_error": "In our tests of r²SCAN on nine mostly stiff crystals without moments, the gap's dE/d ln V was on average 1.0 eV from the measured one and its dE/dP 7 meV per GPa, though a soft crystal's error per GPa can be many times that."}, "notes": ["The remaining notes are on the crystal's structure and ground state.", "The gap in r²SCAN is typically 20 to 30% too narrow, by our tests."], "caution": "Some of these results are doubtful; see the notes after them.", "structure": {"cell": {"a": 5.656, "b": 6.08, "c": 5.607}, "sites": [["Ca", "4a", 0, 0, 0], ["O", "4a", 0, 0, 0.468], ["O", "8b", 0.1319, 0.1465, 0.6217]], "relaxed_in": "r²SCAN", "starting_structure": "a calculated one from the Open Quantum Materials Database"}, "values": {"gap_slope_with_pressure_meV_per_GPa": -3.9, "gap_slope_with_log_volume_eV": 0.31, "least_direct_gap_slope_with_log_volume_eV": 0.31, "hydrostatic_bulk_modulus_GPa": 79.2}, "ground_state": {"method": "r²SCAN", "program": "dft", "energy_above_hull_meV_per_atom": 89, "band_gap_eV": 3.01, "magnetic_order": "none"}, "notes_on_the_results": {"notes": ["With 2% less and more volume (steps of 0.02 in ln V), and the shape and atoms relaxed, the pressure changes by +1.65 and −1.52 GPa, which is a bulk modulus of 79.2 GPa. Each 1% of volume changes a by 0.54%, b by 0.07% and c by 0.40%.", "The r²SCAN gap changes by −5 meV when squeezed and by +7 meV when stretched, so dE/d ln V is 0.31 eV and dE/dP is −3.9 meV per GPa.", "The gap stays direct, so the least direct gap has nearly the same slope.", "A slope of under 1 eV in the volume is within the method's error, so even its sign is unsure."]}, "run_times": {"this_property": ["r²SCAN relaxation in a fixed cell, 8 runs (8 atoms, 392 k-points): from 6 s (1 step) to 11 s (4 steps) on 16 vCPUs (AMD EPYC), summing to 67 s.", "r²SCAN single point with band energies, 3 runs (8 atoms, 96 k-points): from 8 s (bands at 54 k-points) to 9 s (bands at 60 k-points) on 4 vCPUs (AMD EPYC), summing to 25 s.", "Together these used 20 vCPU-minutes."]}}